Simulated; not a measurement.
{"formula": "Sc2MgIr3", "space_group": "Cmmm", "property": "electric field gradients and quadrupole couplings", "method": {"name": "r²SCAN", "program": "dft", "known_error": "These runs use's own PAW data, which differ from the ground state's."}, "notes": ["The gradients are for atoms at rest. Vzz is the tensor's principal value of largest size. A coupling is the size of eQVzz/h, for the isotope's tabulated quadrupole moment Q (Stone, IAEA, INDC(NDS)-0833, 2021). A site's number counts its element's sites in the structure's order.", "Spin–orbit coupling is left out, which can move the gradients at and beside Ir. In our tests it moved some heavy elements' by next to nothing, and Bi's in Bi₂Se₃ by over half."], "caution": "Some of these results are doubtful; see the notes after them.", "structure": {"cell": {"a": 4.469, "b": 13.38, "c": 3.198}, "sites": [["Sc", "4i", 0, 0.3365, 0], ["Mg", "2a", 0, 0, 0], ["Ir", "2c", 0.5, 0, 0.5], ["Ir", "4j", 0, 0.167, 0.5]], "relaxed_in": "r²SCAN", "starting_structure": "a calculated one from the Alexandria database"}, "values": {"sites": {"Sc": {"Vzz_1e21_V_per_m2": 0.34, "asymmetry": 0.45, "isotope": "45Sc", "quadrupole_coupling_size_MHz": 1.79, "highest_NQR_line_MHz": 0.375}, "Mg": {"Vzz_1e21_V_per_m2": -0.27, "asymmetry": 0.17, "isotope": "25Mg", "quadrupole_coupling_size_MHz": 1.32, "highest_NQR_line_MHz": 0.394}, "Ir1": {"Vzz_1e21_V_per_m2": -10.4, "asymmetry": 0.96, "Vzz_axis": "along a", "isotope": "191Ir", "quadrupole_coupling_size_MHz": 206, "highest_NQR_line_MHz": 117}, "Ir2": {"Vzz_1e21_V_per_m2": -5.33, "asymmetry": 0.19, "Vzz_axis": "along b", "isotope": "191Ir", "quadrupole_coupling_size_MHz": 105, "highest_NQR_line_MHz": 52.8}}}, "ground_state": {"method": "r²SCAN", "program": "dft", "energy_above_hull_meV_per_atom": 0, "magnetic_order": "none"}, "notes_on_the_results": {"notes": ["At Ir1, a coarser mesh of k-points changes the gradient by 8%.", "At Ir2, a coarser mesh of k-points changes the gradient by 5%.", "By Löwdin's projections in the DFT code, Ir1's d orbitals hold 8.34 electrons, and dxy + dx²−y² − (dxz + dyz)/2 − dz² is −0.11, with z along the axis of Vzz; Ir2's d orbitals hold 8.23 electrons, and dxy + dx²−y² − (dxz + dyz)/2 − dz² is −0.05, with z along the axis of Vzz. These counts move charge from anions to cations, so they compare only between sites with like neighbours, and to about 0.03 electron. A positive imbalance makes Vzz more positive, but uneven p orbitals, which aren't counted, often outweigh it.", "The gradient at Ir1 and Ir2 is less sure than the known error says.", "At Sc and Mg, a coarser mesh of k-points may change the gradient by up to a quarter, or by 0.04 × 10²¹ V/m² where it is small.", "Where the asymmetry is near 1, Vzz's sign and axis say little."]}, "run_times": {"this_property": ["r²SCAN single point with electric field gradients (6 atoms, 3,888 k-points): 3.3 min on 4 vCPUs (Intel Xeon).", "r²SCAN single point with electric field gradients on a coarser k-mesh as a check (6 atoms, 1,920 k-points): 27 s on 4 vCPUs (Intel Xeon).", "r²SCAN single point (6 atoms, 936 k-points): 28 s on 4 vCPUs (AMD EPYC).", "Together these used 17 vCPU-minutes."]}}